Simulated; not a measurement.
{"formula": "Sr2Pb2HoCu3O8", "space_group": "P2_1/c", "property": "relaxed structure and formation energy", "method": {"name": "r²SCAN+U (U = 3 eV on Cu)", "program": "our DFT code", "known_error": "On oxides, oxysalts and halides of mono- and divalent Cu in our tests, each left out of the fit of its elements' energies, it missed measured formation enthalpies by 0.02 eV per atom on average. Its competing phases and elements may have used any of our builds. Put on one zero, their energies agreed within 0.13 meV per atom in nine of ten, but about one magnetic run in fifty ended in another state."}, "notes": ["A learned potential took the relaxation's first steps, and DFT finished it. No distortion of lower symmetry was looked for, except any that an order of spins or orbitals brings, so the crystal may be unstable against one.", "The values with spin–orbit coupling rest on a further run, with no atom moved and the spins started along c. All the others leave it out. In our tests on six compounds, our DFT code and VASP differed by 0.01 eV per atom on average in the coupling's effect on the formation energy.", "The hull is built from a list of measured and predicted phases of these elements, in the same method. Most of those were relaxed by a learned potential and then loosely by DFT, which in a few left the potential's cell as it was.", "The energies of the metals with a U, and of O₂, F₂ and Cl₂, each have a shift that is fitted to measured formation enthalpies.", "A label such as Cu1 counts that element's sites, in the structure's order.", "The relaxed crystal is itself among the listed phases, one from the Materials Project.", "Ho is calculated as trivalent, with its 4f electrons held in the core, so their moment and levels are left out. Its PAW file is pslibrary's, regenerated with an added f projector that was set by agreement with VASP.", "Holding 4f in the core leaves false steps in formation energy from one lanthanide to the next. In our tests against measurement, and relative to La₂O₃, the sesquioxides in plain r²SCAN are bound too weakly by 0.4 eV for each Pr, 0.25 for Nd and 0.1 for Sm, and too strongly by up to 0.1 for Tb to Er and 0.2 for Tm. Gd's and Lu's, with 4f in the valence, are 0.15 and 0.2 too weak on that scale. The steps are smaller in alloys. The energy above the hull mostly cancels these steps. A frozen 4f shell overstates the lanthanides' contraction. In our r²SCAN tests against measured cells, insulators' volumes were typically 2% too large with Pr or Nd and 1 to 2% too small with Dy to Tm, against 0.5% too large with Y, La or Lu.", "In our tests on ten oxides and oxychlorides of divalent Cu, the gap in r²SCAN with a U missed measured ones by 0.4 eV on average, and was from 1.0 too narrow to 0.4 too wide.", "Its values with spin–orbit coupling are our DFT code's without it, plus the changes that VASP finds in r²SCAN+U, since our DFT code can't add it with our PAW files that hold 4f electrons in the core.", "r²SCAN+U can choose the wrong magnetic order, or give one to a crystal that really has none.", "Where Cu is beyond divalent, the gap and the moments can be false: r²SCAN with a U gave both to LaCuO₃, whose films are paramagnetic metals (Wang et al., arXiv:2504.07369, 2025)."], "caution": "Some of these results are doubtful; see the notes after them.", "structure": {"cell": {"a": 15.731, "b": 5.421, "c": 5.381, "beta": 90.47}, "sites": [["Sr", "4e", 0.219, 0.0009, 0.0063], ["Pb", "4e", 0.3871, 0.0063, 0.4945], ["Ho", "2a", 0, 0, 0], ["Cu", "2b", 0.5, 0, 0], ["Cu", "4e", 0.1039, 0.5005, 0.0026], ["O", "4e", 0.0897, 0.7501, 0.2522], ["O", "4e", 0.0916, 0.25, 0.2522], ["O", "4e", 0.2498, 0.5091, 0.0065], ["O", "4e", 0.3847, 0.0708, 0.0549]], "relaxed_in": "r²SCAN+U (U = 3 eV on Cu)", "before_relaxation": {"source": "a calculated one from the Open Quantum Materials Database", "space_group": "P2_1/c", "cell": {"a": 15.698, "b": 5.401, "c": 5.361, "beta": 90.5}, "sites": [["Sr", "4e", 0.2203, 0.0003, 0.0053], ["Pb", "4e", 0.3887, 0.0032, 0.4987], ["Ho", "2a", 0, 0, 0], ["Cu", "2b", 0.5, 0, 0], ["Cu", "4e", 0.105, 0.5005, 0.0018], ["O", "4e", 0.0901, 0.75, 0.2516], ["O", "4e", 0.0923, 0.2499, 0.2515], ["O", "4e", 0.2503, 0.5122, 0.0079], ["O", "4e", 0.3848, 0.061, 0.0485]]}}, "values": {"formation_energy_eV_per_atom": -2.006, "energy_above_hull_meV_per_atom": 5, "band_gap_eV": 1.17, "gap_is_direct": false, "least_direct_gap_eV": 1.2, "density_g_per_cm3": 7.77, "volume_Å3_per_atom": 14.34, "magnetic_order_without_4f_moments": "antiferromagnetic", "kind_of_order_is_decided_in_this_method": true, "net_moment_without_4f_moments_μB_per_formula_unit": 0.0, "formation_energy_with_spin_orbit_eV_per_atom": -1.986, "band_gap_with_spin_orbit_eV": 1.11, "dimensions_of_bonding": 3, "is_polar": false, "nearest_neighbours_Å": {"Cu–O": 1.88, "Pb–O": 2.16, "Ho–O": 2.37, "Sr–O": 2.65}, "neighbours": {"Sr": "9 O at 2.65 to 2.80 Å", "Pb": "3 O (1 at 2.16, 1 at 2.32 and 1 at 2.39 Å) [PbO₃ trigonal pyramid]", "Ho": "8 O (4 at 2.37 and 4 at 2.39 Å) [HoO₈ cube]", "Cu1": "2 O at 1.88 Å (180° apart)", "Cu2": "5 O (4 at 1.92 and 1 at 2.30 Å) [CuO₅ square pyramid]", "O1 and O2": "2 Cu at 1.92 Å (167 to 168° apart), 2 Ho at 2.37 to 2.39 Å and 2 Sr at 2.76 to 2.79 Å", "O3": "1 Pb at 2.16 Å, 1 Cu at 2.30 Å (Pb–O–Cu 176°) and 4 Sr at 2.71 to 2.80 Å", "O4": "1 Cu at 1.88 Å, 2 Pb at 2.32 and 2.39 Å and 1 Sr at 2.65 Å"}, "shortest_distances_of_other_pairs_Å": {"Ho–Cu": 3.15, "Pb–Cu": 3.21, "Sr–Cu": 3.24, "Cu–Cu": 3.27, "Sr–Ho": 3.44, "Pb–Pb": 3.55, "Sr–Pb": 3.71, "Sr–Sr": 3.81, "Ho–Ho": 3.82}, "lowest_mixture_of_other_formulas": [{"formula": "SrCuO2", "space_group": "Cmcm", "share_of_atoms": 0.5, "formation_energy_eV_per_atom": -1.993, "structure_is_from": "the Materials Project"}, {"formula": "PbO", "space_group": "P4/nmm", "share_of_atoms": 0.25, "formation_energy_eV_per_atom": -1.322, "structure_is_from": "the Materials Project"}, {"formula": "Ho2O3", "space_group": "Ia-3", "share_of_atoms": 0.156, "formation_energy_eV_per_atom": -4.035, "structure_is_from": "the Materials Project"}, {"formula": "Cu2O", "space_group": "Pn-3m", "share_of_atoms": 0.094, "formation_energy_eV_per_atom": -0.575, "structure_is_from": "the Materials Project"}], "energy_above_that_mixture_meV_per_atom": 5}, "notes_on_the_results": {"notes": ["Through its 9 O, Sr shares faces with 4 Sr, 1 Ho and 4 Cu, edges with 2 Pb, and corners with 4 Sr, 2 Pb, 4 Ho and 1 Cu. Through its 3 O, Pb shares edges with 2 Sr, and corners with 2 Sr, 2 Pb (Pb–O–Pb 106°) and 3 Cu. Through its 8 O, Ho shares faces with 2 Sr, edges with 4 Ho and 8 Cu, and corners with 8 Sr. Through its 2 O, Cu1 shares corners with 2 Sr and 4 Pb. Through its 5 O, Cu2 shares faces with 4 Sr, edges with 4 Ho, and corners with 1 Pb and 4 Cu (Cu–O–Cu 167 to 168°).", "The formation energy is relative to fcc Sr (ferromagnetic in r²SCAN, unlike the real metal; the moments lower that metal by about 8 meV per Sr atom), fcc Pb, hcp Ho (taken without spin, though weak 5d moments would lower that metal by about 20 meV per atom in r²SCAN with 4f frozen), Cu's fitted energy and O₂'s fitted energy.", "Another structure of this formula, one from the Materials Project in space group P4/mmm, lies 11 meV per atom above the crystal.", "Occupations of the d shells' natural orbitals, out of 1 for each spin, with U = 3 eV on Cu: Cu1, 1.00 × 2, 0.99 × 2, 0.88 in both spins; Cu2, majority 1.00 × 3, 0.98, 0.97 and minority 1.00 × 3, 0.97, 0.42.", "The electrons with a U may settle in several states, and this is the lowest that a search found in this cell.", "The band gap is indirect, from the zone-boundary point k = (0, 0.5, 0.5) to the zone-boundary point k = (0.5, 0.5, −0.5). At their nearest, the two edges' k-points lie 0.20 Å⁻¹ apart. The least direct gap lies at the zone-boundary point k = (0, 0.5, 0.5). Here k is in the reciprocal axes of the conventional cell.", "In VASP's r²SCAN+U, the gap with spin–orbit coupling is 1.46 eV, against 1.52 eV without it. VASP's runs for spin–orbit coupling didn't start from its filling of the orbitals, and with a U they may have ended in others."]}, "run_times": {"relaxation_and_ground_state": ["The learned potential PET-OMat, first guess at the structure, which DFT may not use (32 atoms): 9 s on 4 vCPUs (AMD EPYC).", "Our DFT code, r²SCAN+U single point, 20 runs: from 14 s (32 atoms, 60 k-points, light settings) to 2.5 min (64 atoms, 36 k-points, spin-polarised, light settings) on 16 vCPUs (AMD EPYC), summing to 19 min.", "Our DFT code, r²SCAN+U single point, 2 runs (32 atoms, 12 k-points, spin-polarised, light settings): 35 to 37 s each on 4 vCPUs (AMD EPYC).", "Our DFT code, r²SCAN+U search for the lowest filling of the orbitals, 2 runs (32 atoms, 9 k-points, spin-polarised, light settings): 56 s to 4.8 min each on 4 vCPUs (AMD EPYC).", "Our DFT code, r²SCAN+U relaxation, 3 runs (32 atoms, spin-polarised): from 38 s (18 k-points, 5 steps) to 3.6 min (196 k-points, 6 steps) on 16 vCPUs (AMD EPYC), summing to 5.6 min.", "Our DFT code, r²SCAN+U single point with band energies, 4 runs (32 atoms, 100 k-points, spin-polarised): from 68 s (bands at 6 k-points) to 1.8 min (bands at 56 k-points) on 16 vCPUs (AMD EPYC), summing to 5.9 min."]}}